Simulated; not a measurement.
{"property": "capture of carriers at a defect's level", "host": "diamond", "formula": "C", "space_group": "Fd-3m", "defect": "Re on a site of C", "symbol": "Re_C", "level": "(+1/0)", "series": ["Capture at the levels of Re_C in diamond", "Capture at the (+1/0) level of Re_C in diamond, alone and with a neighbouring defect", "Capture at the (+1/0) level of defects on a site of C in diamond", "Capture at the (+1/0) level of Re on a group-IV site, in several hosts"], "method": "Every value is calculated by DFT, and not measured, in our plane-wave PAW DFT code. Each is under its method's name: the screened hybrid HSE06; DD-r²SCAN, which is r²SCAN with a share of 1/ε∞ = 0.173 of unscreened exact exchange; the middle-range hybrid HISS; or plain r²SCAN, whose gap is too narrow. The cell has 216 sites, on r²SCAN's lattice, with a shifted 2×2×2 k-mesh and smooth cutoffs centred on 390 eV (HSE06 and HISS) and 420 eV (DD-r²SCAN and r²SCAN). Each charge's start came from a search of many sites, shapes and spins in r²SCAN and HSE06. HSE06 relaxed those starts. To find two states that a downhill path joins, one charge's structure is then given the other charge and relaxed. Each method relaxed both states at those spins, and followed each along the line through the minima, with closed shells kept unpolarised. Lower electronic states were searched for at both minima's structures, and not at the other points. The points take a looser SCF tolerance than the default, which moved a test's energy by under 0.2 meV. Where the carrier leaves its orbital on the defect, the difference of the two curves is extended as a straight line. Levels have Kumagai and Oba's correction (Phys. Rev. B 89, 195205), and count from that method's own band edges. Cross-sections follow Alkauskas, Yan and Van de Walle (Phys. Rev. B 90, 075202), on each method's anharmonic curves. All take HSE06's electron–phonon coupling with the bands within 26 meV of the edge, uncorrected for the cell's charge, and a point charge's Sommerfeld factor at HSE06's harmonic mean mass. That analysis is by our own code. There is no spin–orbit coupling, dispersion term, vibrational entropy or narrowing of the gap by vibrations.", "lab_check": {"result": "This kind missed most of the marks that were set before it was compared with measurements. Only its levels passed. The figures are HSE06's, mostly for Si, Ge and GaN, and no gate oxide or silicon nitride was checked.", "levels": "Passed in HSE06 and DD-r²SCAN, and missed in the other two. 55 of 57 were found, and missed by 0.13 eV on average (10% of the gap), and by up to 0.67. DD-r²SCAN's missed by 0.13, HISS's by 0.18 and r²SCAN's by 0.28. Differences within a host missed by 0.14 eV, which is 90% of their mean size, though those over 0.2 eV had the right sign in 93% of pairs. The only three in oxides (Ga₂O₃ and ZnO) were all about 0.4 eV too shallow (34 to 71% of their depth). HSE06's gaps of GaN and AlN are 8% too narrow, and the other hybrids' 5 to 16% too wide. Oxides' gaps may be further off.", "relaxation_energies": "Missed. 20 were too large by 0.17 eV on average (53% of the measured mean), as an offset and not a factor, and the other hybrids' were larger still. In GaN about 0.07 eV of that comes from how the measured ones are defined. Changes within a host were good to 28%, and those over 0.1 eV had the right sign in 96% of pairs. Ten phonon energies were 37% too low, largely as they leave out the ions beyond the cell.", "light": "Missed. All 16 energies were too low, by 0.45 eV on average (17%; DD-r²SCAN's missed by 12% and HISS's by 11%) and by up to 1.3 in ZnO, though changes over 0.2 eV within a host all had the right sign. Ten widths in GaN were within 11% on average, but their order was unreliable.", "cross_sections": "Missed badly. 30 of 44 got a value. The 16 that release under three times their relaxation energy were off by a median factor of 10, and by up to 10⁵. The other 14 were off by a median factor of about 6,000, and by up to 10¹⁰ or more, nearly all too low, as were all 7 at attractive centres.", "barriers": "Missed. The cross-sections' own had a value for only 11, which missed by 0.02 eV on average, or as much as their size. Of the 16 classical barriers on the curves, 8 were under 0.1 eV, and the rest were 0.12 to 2.3 eV. So a high barrier or a small cross-section here doesn't show that the real capture is slow."}, "known_error": "A random sample, of 69 levels of 25 defects, was repeated in HSE06 in a cell about twice as large, at one k-point. In gaps over 2 eV the levels moved by 0.3% of the gap on average, the relaxation energies by 1.5% of their mean and the barriers by 5% of theirs. In narrower gaps those were 1.3%, 7% and 27%, the last mostly in a few cases. Cross-sections typically moved under twofold, but at worst by over 10⁵ (in Ge). By the later, fuller set of those repeats, about one in nine distances between the minima, and one in seven Huang–Rhys factors, moved by 10% or more. Searching 26 crossings in all coordinates changed their barriers by about 20% of their mean, and lowered 5 by over 0.1 eV. In a small cell, VASP's HSE06 repeated 172 sums of the two relaxation energies to 0.3% of their mean in the wider gaps, and to 0.5% in the narrower. In one more it ended in another electronic state, and was 55% higher. A barrier that rests on an extended curve is rough. Searching 47 defects again, with three times the random moves, found a state that was over 0.1 eV lower at 5 of their 154 stable charges (3%), all in oxides.", "definitions": "Q is the mass-weighted distance along the straight line from the higher charge's minimum (x = 0) to the lower's (x = 1). A charge's relaxation energy is its energy at the other's structure above its own minimum. Its phonon energy is from the cell's curvature along Q about that minimum, and its Huang–Rhys factor counts the phonons in its relaxation. A barrier on the curves is the least classical energy at which the two states meet, with the carrier at its band's edge. Tunnelling or a crossing off the line can make a real activation energy far lower, and a repulsive centre's field adds to it. Marcus's is (released − λ)²/4λ, for the mean relaxation energy λ, where the two are within twofold. A capture is inverted if it releases more than the final charge's relaxation energy. Light's energies are vertical ones, between the level and that band's edge. They're given where they lie in the gap and both charges keep the carrier on the defect, and don't show that it glows. A width is at half height, for a Gaussian. It takes one vibration along the line for all those in the cell, and so is narrower than they would give wherever soft and stiff ones both take part. A cross-section is for direct capture by many phonons alone, into one final structure, and is the coefficient over √(3kT/m), with the density-of-states mass. It leaves out capture through excited or hydrogen-like states, other vibrations, Auger capture and light, so a real one can be far larger. The carrier is taken to be in its band, though many oxides trap holes by themselves. A host's atom between the sites, with an empty site beside it, has sometimes just swung aside by about 1 Å, with its bonds whole. A small v is a vacancy.", "band_gap_eV": {"HSE06": 5.29, "DD-r²SCAN": 5.59, "HISS": 6.02, "r²SCAN": 4.36}, "level_above_valence_band_eV": {"HSE06": 1.55, "DD-r²SCAN": 1.74, "HISS": 1.93, "r²SCAN": 1.14}, "distance_between_the_minima_u½Å": {"HSE06": 0.19, "DD-r²SCAN": 0.19, "HISS": 0.19, "r²SCAN": 0.19}, "longest_move_of_an_atom_Å": {"HSE06": 0.01, "DD-r²SCAN": 0.01, "HISS": 0.01, "r²SCAN": 0.01}, "states": [{"charge": 1, "net_spin_μB": 2, "structure_in_HSE06": "One Re lies on a 4-fold site of C, with 12 C at 1.85 to 2.59 Å. Only an atom's twelve nearest neighbours are counted, and others may be as near as the last.", "relaxation_energy_eV": {"HSE06": 0.04, "DD-r²SCAN": 0.04, "HISS": 0.04, "r²SCAN": 0.04}, "phonon_energy_meV": {"HSE06": 90, "DD-r²SCAN": 93, "HISS": 92, "r²SCAN": 92}, "Huang_Rhys_factor": {"HSE06": 0.4, "DD-r²SCAN": 0.4, "HISS": 0.38, "r²SCAN": 0.41}}, {"charge": 0, "net_spin_μB": 1, "structure_in_HSE06": "One Re lies on a 4-fold site of C, with 12 C at 1.84 to 2.60 Å. Only an atom's twelve nearest neighbours are counted, and others may be as near as the last.", "relaxation_energy_eV": {"HSE06": 0.04, "DD-r²SCAN": 0.04, "HISS": 0.04, "r²SCAN": 0.04}, "phonon_energy_meV": {"HSE06": 91, "DD-r²SCAN": 94, "HISS": 93, "r²SCAN": 93}, "Huang_Rhys_factor": {"HSE06": 0.4, "DD-r²SCAN": 0.4, "HISS": 0.38, "r²SCAN": 0.41}}], "electron_capture": {"reaction": "Re_C(+1) + e⁻ → Re_C(0)", "centre": "attractive", "energy_released_eV": {"HSE06": 3.75, "DD-r²SCAN": 3.85, "HISS": 4.09, "r²SCAN": 3.22}, "barrier_rests_on_an_extended_curve_in": "HSE06, DD-r²SCAN, HISS and r²SCAN", "barrier_on_the_curves_eV": {"HSE06": "over 2.5", "DD-r²SCAN": "over 2.5", "HISS": "over 2.5", "r²SCAN": "over 2.5"}, "Marcus's_barrier_eV": {"HSE06": "over 2.5", "DD-r²SCAN": "over 2.5", "HISS": "over 2.5", "r²SCAN": "over 2.5"}, "emitted_light_eV": {"HSE06": 3.71, "DD-r²SCAN": 3.81, "HISS": 4.06, "r²SCAN": 3.18}, "its_width_at_0_K_eV": {"HSE06": 0.14, "DD-r²SCAN": 0.14, "HISS": 0.14, "r²SCAN": 0.14}, "absorbed_light_that_frees_the_carrier_eV": {"HSE06": 3.78, "DD-r²SCAN": 3.88, "HISS": 4.13, "r²SCAN": 3.26}, "doubts_on_the_cross_section": "In HSE06 the capture releases over three times its relaxation energy, where one vibration gives far too little, and other routes usually take over. An attractive centre often captures much faster through its hydrogen-like states.", "direct_multiphonon_cross_section_at_300_K_cm²": {"HSE06": "under 1e-24", "DD-r²SCAN": "under 1e-24", "HISS": "under 1e-24", "r²SCAN": "under 1e-24"}, "in_HSE06": {"coupling_eV_per_u½Å": 0.0044, "coupling_taken_at": "Re_C(0)", "Sommerfeld_factor_at_300_K": 17.0}}, "hole_capture": {"reaction": "Re_C(0) + h⁺ → Re_C(+1)", "centre": "neutral", "energy_released_eV": {"HSE06": 1.55, "DD-r²SCAN": 1.74, "HISS": 1.93, "r²SCAN": 1.14}, "barrier_on_the_curves_eV": {"HSE06": "over 2.5", "DD-r²SCAN": "over 2.5", "HISS": "over 2.5", "r²SCAN": "over 2.5"}, "Marcus's_barrier_eV": {"HSE06": "over 2.5", "DD-r²SCAN": "over 2.5", "HISS": "over 2.5", "r²SCAN": "over 2.5"}, "emitted_light_eV": {"HSE06": 1.51, "DD-r²SCAN": 1.7, "HISS": 1.89, "r²SCAN": 1.1}, "its_width_at_0_K_eV": {"HSE06": 0.13, "DD-r²SCAN": 0.14, "HISS": 0.13, "r²SCAN": 0.14}, "absorbed_light_that_frees_the_carrier_eV": {"HSE06": 1.59, "DD-r²SCAN": 1.78, "HISS": 1.96, "r²SCAN": 1.18}, "doubts_on_the_cross_section": "In HSE06 the capture releases over three times its relaxation energy, where one vibration gives far too little, and other routes usually take over. The coupling along the line is very weak, as it is where symmetry forbids it, so other vibrations, or a band just past the edge, may carry the capture. The coupling is that of one of several orbitals of nearly the same energy, so the carrier's own may differ.", "direct_multiphonon_cross_section_at_300_K_cm²": {"HSE06": "under 1e-24", "DD-r²SCAN": "under 1e-24", "HISS": "under 1e-24", "r²SCAN": "under 1e-24"}, "in_HSE06": {"coupling_eV_per_u½Å": 0.0, "coupling_taken_at": "Re_C(+1)", "Sommerfeld_factor_at_300_K": 1.0}}, "agreement_between_methods": {"the_level_lies": {"in the gap's lower half": "HSE06, DD-r²SCAN, HISS and r²SCAN"}, "the_lower_barrier_on_the_curves_is": {"neither, within 0.05 eV or both too high": "HSE06, DD-r²SCAN, HISS and r²SCAN"}, "the_electron's_capture_is": {"inverted": "HSE06, DD-r²SCAN, HISS and r²SCAN"}, "the_hole's_capture_is": {"inverted": "HSE06, DD-r²SCAN, HISS and r²SCAN"}, "range_of_λ_among_the_hybrids_as_percent_of_its_mean": 5}, "atoms_in_HSE06": {"orbital_that_takes_the_carrier": "By Löwdin's projections at x = 0.5 and one k-point, which can make like atoms differ, it has 79% on Re1 (mostly d), and 1% on the half of the atoms that is furthest from the defect.", "bonds_and_near_distances_that_change_most_Å_from_+1_to_0": ["C10–Re1 2.591 → 2.580", "C9–Re1 2.591 → 2.581", "C6–Re1 2.591 → 2.581", "C7–Re1 2.591 → 2.581", "C12–C8 1.521 → 1.514", "C5–C11 1.521 → 1.514"], "columns": "atom | place at x = 0, in Å from the defect's middle | move to x = 1, in Å | moments at x = 0 and 1, in μB", "nearest_atoms": ["Re1 | 0.00 0.00 0.00 | 0.00 0.00 0.00 | 1.42 0.70", "C1 | 1.06 -1.06 -1.06 | 0.00 0.01 0.01 | 0.03 0.02", "C2 | -1.06 -1.06 1.06 | 0.00 0.01 -0.01 | 0.03 0.02", "C3 | -1.06 1.06 -1.06 | 0.00 -0.01 0.01 | 0.03 0.02", "C4 | 1.06 1.06 1.06 | 0.00 -0.01 -0.01 | 0.03 0.02", "C5 | -1.83 0.01 -1.83 | -0.01 0.01 0.00 | 0.03 0.01", "C6 | -0.01 1.83 -1.83 | 0.00 -0.01 0.01 | 0.03 0.02", "C7 | 0.01 -1.83 -1.83 | 0.00 0.01 0.01 | 0.03 0.02", "C8 | 1.83 0.01 1.83 | 0.01 0.01 0.00 | 0.03 0.01", "C9 | -0.01 -1.83 1.83 | 0.00 0.01 -0.01 | 0.03 0.02", "C10 | 0.01 1.83 1.83 | 0.00 -0.01 -0.01 | 0.03 0.02", "C11 | -2.71 0.90 -2.71 | -0.01 0.00 0.00 | 0.00 0.00", "C12 | 2.71 0.90 2.71 | 0.01 0.00 0.00 | 0.00 0.00"]}, "curves_in_HSE06": {"columns": "x | Q in u½Å | the cell's energy in eV above its own minimum, of Re_C(+1) | of Re_C(0). Brackets mark a point that the curve leaves out, as one charge's electrons are changing their state there or before it, and a dash one that wasn't obtained.", "points": ["-8.58 | -1.65 | 2.596 | –", "-6.27 | -1.21 | 1.397 | –", "-4.08 | -0.79 | 0.597 | (0.746)", "-1.96 | -0.38 | 0.139 | 0.321", "0.00 | 0.00 | 0.000 | 0.037", "0.50 | 0.10 | 0.009 | 0.009", "1.00 | 0.19 | 0.036 | 0.000", "2.95 | 0.57 | 0.318 | 0.141", "5.01 | 0.97 | 0.924 | 0.602", "7.10 | 1.37 | 1.867 | 1.402", "9.28 | 1.79 | 3.211 | 2.602"]}, "host_crystal": {"primitive_cell_Å": ["0.0000 1.7799 -1.7799", "-1.7799 -1.7799 0.0000", "0.0000 1.7799 1.7799"], "supercell_matrix": [[-3, 0, 3], [-3, 0, -3], [-3, -6, -3]], "nearest_image_Å": 10.7, "means_over_directions_in_r²SCAN": {"optical_permittivity": 5.78, "static_permittivity": 5.78}, "masses_of_one_band_and_valley_in_HSE06": {"electron": {"density_of_states": 0.48, "harmonic_mean": 0.37}, "hole": {"density_of_states": 0.61, "harmonic_mean": 0.33}}}, "run_times": ["HSE06 relaxation and search for lower electronic states in our DFT code, 3 runs (216 atoms): 28 to 50 s each on one H100.", "HSE06 in our DFT code: both charges' relaxations, the points of both curves, and the searches for lower electronic states (216 atoms): 277 s on one H100.", "HSE06 relaxation of the perfect supercell, and band edges in the primitive cell, in our DFT code (216 atoms): 9 s on one H200.", "HSE06 electron–phonon couplings with the band edges in our DFT code (216 atoms): 149 s on one H100.", "DD-r²SCAN in our DFT code: both charges' relaxations, the points of both curves, and the searches for lower electronic states (216 atoms): 275 s on one H100.", "DD-r²SCAN relaxation of the perfect supercell, and band edges in the primitive cell, in our DFT code (216 atoms): 13 s on one H100.", "HISS in our DFT code: both charges' relaxations, the points of both curves, and the searches for lower electronic states (216 atoms): 242 s on one H100.", "HISS relaxation of the perfect supercell, and band edges in the primitive cell, in our DFT code (216 atoms): 27 s on one H200.", "r²SCAN in our DFT code: both charges' relaxations, the points of both curves, and the searches for lower electronic states (216 atoms): 1,154 s on 32 vCPUs (AMD EPYC 9755).", "r²SCAN relaxation of the perfect supercell, and band edges in the primitive cell, in our DFT code (216 atoms): 27 s on 32 vCPUs (AMD EPYC 9755)."]}